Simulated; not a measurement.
{"formula": "Na2BeSiO4", "space_group": "P2_1/c", "property": "point defect", "of": {"defect": "O vacancy", "site": ["O", "4e", 0.0605, 0.2354, 0.3756]}, "method": {"name": "r²SCAN supercell at one k-point, searched from several starting structures in PBEsol, corrected for its size, and set against HSE06's band edges", "program": "VASP 6.6.1, with our DFT code for the band edges and the permittivity, and pydefect 0.10.1 for the correction", "known_error": "Seven anion vacancies' levels were 0.6 eV from measured ones on average; formation energies were 0.5 eV off for Schottky and Frenkel pairs, nearly all in halides, and a like calculation of neutral oxygen vacancies was 0.8 eV off."}, "notes": ["The remaining notes are on the crystal's structure and ground state.", "The gap in r²SCAN is typically 20 to 30% too narrow, by our tests."], "caution": "Some of these results are doubtful; see the notes after them.", "values": {"host_band_gap_eV": 6.53, "stable_charges": [2, 1, 0], "further_charges_may_be_stable": true, "transition_levels": [{"charges": "+2/+1", "above_valence_band_eV": 2.77, "below_conduction_band_eV": 3.76}, {"charges": "+1/0", "above_valence_band_eV": 3.07, "below_conduction_band_eV": 3.46}], "formation_energy_with_fermi_level_at_valence_band_top_eV": {"+2": -4.79, "+1": -2.02, "0": 1.05}, "formation_energy_with_fermi_level_in_mid_gap_eV": 1.05, "growth_for_these_energies": {"favours_the_defect": "most", "chemical_potentials_from_elements_at_0_K_eV": {"O": -5.11}, "in_equilibrium_with": ["elemental Na", "solid BeO from the Materials Project", "solid NaSi from the Materials Project"]}, "opposite_growth": {"chemical_potentials_from_elements_at_0_K_eV": {"O": -1.1}, "in_equilibrium_with": ["O₂ gas at 1000 K and 1 bar"], "adds_to_formation_energy_eV": 4.01}, "unpaired_electrons": {"+2": 0, "+1": 1, "0": 0}, "capture_of_a_carrier": {"charge_before": 1, "captures": "electron", "zero_phonon_line_eV": 3.46, "relaxation_energy_eV": 1.48, "mean_phonon_energy_meV": 71, "huang_rhys_factor": 20.8, "classical_barrier_to_nonradiative_capture_eV": 0.66, "emission_peak_if_radiative_eV": 1.97, "emission_width_at_300_K_eV": 0.82}}, "structure": {"cell": {"a": 7.023, "b": 4.938, "c": 9.896, "beta": 90.03}, "sites": [["Na", "4e", 0.0015, 0.2097, 0.1102], ["Na", "4e", 0.2642, 0.6837, 0.1397], ["Be", "4e", 0.499, 0.6582, 0.412], ["Si", "4e", 0.278, 0.156, 0.3419], ["O", "4e", 0.0605, 0.2354, 0.3756], ["O", "4e", 0.3143, 0.6635, 0.8787], ["O", "4e", 0.3174, 0.207, 0.1807], ["O", "4e", 0.4385, 0.168, 0.9254]], "relaxed_in": "r²SCAN", "starting_structure": "a calculated one from the Materials Project"}, "ground_state": {"method": "r²SCAN", "program": "our DFT code", "energy_above_hull_meV_per_atom": 0, "magnetic_order": "none"}, "notes_on_the_results": {"notes": ["Charges from +2 to 0 were calculated, in a supercell of 128 atoms whose images lie 12.1 Å apart. There, at one mean-value k-point, away from Γ, VASP relaxed eight defect structures with PBEsol, and then, with r²SCAN, the best at each charge that the defect held. A relaxation stops, often at its first step in the second functional, once it is predicted to gain under 4 meV more in the first or 8 meV in the second, and that gain is counted. One that runs out of steps may have up to 50 meV left. The size correction (after Kumagai and Oba) uses a static permittivity of 4.8 to 7.7 by axis. Of three sites it is on the one that is lowest at a charge of +2, by 0.87 and 0.87 eV in PBEsol. Its other charges were started only there, and on another site its levels may differ. Of the four sites that O has, only three were calculated.", "Aligned by the mean electrostatic potential, HSE06's valence-band top lies 0.83 eV below r²SCAN's, and its conduction-band bottom 0.20 eV above r²SCAN's, whose gap is 5.49 eV with the supercell's settings. Unless it is said below, a deep level stays put while those edges move, so its depth changes by that edge's shift.", "At a charge of +2, one Si atom nearby moves 1.0 Å away from the site, and then has 4 O at 1.60 to 1.80 Å. At a charge of +1, with one unpaired electron and 40% of the atoms' spin on one Si, its nearest Si (at first 1.61 Å away) moves about 0.1 Å outwards. At a charge of 0, its nearest Si (at first 1.61 Å away) moves about 0.15 Å inwards.", "At a charge of +1 the defect can capture an electron from the conduction-band bottom, which frees 3.46 eV. The atoms then move, by 2.2 amu^½ Å in mass-weighted distance, and give 1.48 eV to phonons, so the emission peaks at 1.97 eV. Of that relaxation, 0.44 eV is the correction for the cell's size, mostly for the ions' polarisation beyond it. The motion and its forces are only those within the cell. By the forces that set off that motion, the phonons' mean energy is 71 meV, and so the Huang–Rhys factor is 21. That makes the band 0.77 eV wide at half its height in the cold, and 0.82 eV at 300 K. The two states' parabolas cross 0.66 eV up, which is the classical barrier to capture without light. Any error in HSE06's gap passes into these energies. Stiff modes rule the phonons' mean energy, so the Huang–Rhys factor is a lower bound. In our tests in GaN, this method's emission peaks were 0.15 to 0.9 eV too low.", "No run was made at a negative charge, since the search stops where PBEsol shows no level of the defect's own for more electrons, so such a state isn't ruled out.", "O₂ is taken as no richer than at 1000 K and 1 bar, and all else is at 0 K. With the Fermi level less than 2.39 eV above the valence-band top its energy is below zero, so it would form until it had pushed the Fermi level back.", "Only the nearest neighbours are listed, so longer bonds may be left out. HSE06 often makes so wide a gap too narrow, by a few tenths of an eV or, in the widest, by over 2 eV, so levels may lie further from one edge or both than is given, and one just inside the true gap may be missed. The edges' error also passes into the formation energies of charged states, and of those with a shallow or localised carrier."]}, "run_times": {"this_property": ["Our DFT code, r²SCAN single point (32 atoms, 32 k-points): 15 s on 4 vCPUs (Intel Xeon 6975P-C).", "Our DFT code, HSE06 single point with band energies (32 atoms, 18 k-points, bands at 1 k-point): 2.2 min on 16 vCPUs (Intel Xeon).", "Our DFT code, r²SCAN single point with band energies (32 atoms, 72 k-points, bands at 4 k-points): 41 s on 4 vCPUs (Intel Xeon Platinum 8488C).", "Our DFT code, r²SCAN DFPT Γ-point phonons, permittivity and Born charges with their ground state (32 atoms, 32 k-points, further k-points of its own for the field's response): 40 s on 16 vCPUs (AMD EPYC).", "pydefect, finite-size charge corrections, 9 runs: 2 to 3 s each on 4 vCPUs, summing to 20 s.", "Its runs, timed or not, include those on the perfect crystal, and any on an element, but not those behind its hull of competing phases."]}}